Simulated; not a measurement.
{"formula": "RbK2LiH4", "space_group": "Cmcm", "property": "Bader charges", "method": {"name": "r²SCAN, with Bader's analysis of the density", "program": "our DFT code", "known_error": "In our tests on over 100 crystals, our DFT code's and VASP's mean charges of an element differed by 0.01 e in the median, and by about 0.3 e at most, in perchlorates, where our DFT code's match a calculation with all the electrons."}, "notes": ["A Bader charge is not an oxidation state: in a salt it's usually smaller, and in an alloy it also counts how the atoms share the space.", "Our own script averages the atoms' charges, and gives any maximum of the density on a bond between two like atoms of a non-metal or metalloid to those atoms.", "The remaining notes are on the crystal's structure and ground state.", "The gap in r²SCAN is typically 20 to 30% too narrow, by our tests."], "structure": {"cell": {"a": 3.847, "b": 12.995, "c": 13.207}, "sites": [["Rb", "4c", 0, 0.0993, 0.25], ["K", "8f", 0, 0.3651, 0.0459], ["Li", "4c", 0, 0.819, 0.25], ["H", "4a", 0, 0, 0], ["H", "4c", 0, 0.3992, 0.25], ["H", "8f", 0, 0.2635, 0.6349]], "relaxed_in": "r²SCAN", "starting_structure": "a calculated one from the Alexandria database"}, "values": {"mean_charges_e": {"Rb": 0.79, "K": 0.78, "Li": 0.87, "H": -0.8}, "mean_basin_volumes_Å3": {"Rb": 32.1, "K": 23.1, "Li": 4.3, "H": 20.6}}, "ground_state": {"method": "r²SCAN", "program": "our DFT code", "energy_above_hull_meV_per_atom": 35, "magnetic_order": "none"}, "run_times": {"this_property": ["Our DFT code, r²SCAN single point with Bader charges (16 atoms, 180 k-points): 27 s on 4 vCPUs (Intel Xeon)."]}}